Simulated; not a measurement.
{"formula": "Sr2Au3GaGe4", "space_group": "P-4m2", "property": "electric field gradients and quadrupole couplings", "method": {"name": "r²SCAN", "program": "dft", "known_error": "These runs use's own PAW data, which differ from the ground state's."}, "notes": ["The gradients are for atoms at rest. Vzz is the tensor's principal value of largest size. A coupling is the size of eQVzz/h, for the isotope's tabulated quadrupole moment Q (Stone, IAEA, INDC(NDS)-0833, 2021). A site's number counts its element's sites in the structure's order.", "Spin–orbit coupling is left out, which can move the gradients at and beside Au. In our tests it moved some heavy elements' by next to nothing, and Bi's in Bi₂Se₃ by over half."], "caution": "Some of these results are doubtful; see the notes after them.", "values": {"sites": {"Sr": {"Vzz_1e21_V_per_m2": 2.77, "asymmetry": 0.44, "isotope": "87Sr", "quadrupole_coupling_size_MHz": 20.4, "highest_NQR_line_MHz": 3.35}, "Au1": {"Vzz_1e21_V_per_m2": -12.8, "asymmetry": 0.0, "Vzz_axis": "along c", "isotope": "197Au", "quadrupole_coupling_size_MHz": 170, "highest_NQR_line_MHz": 84.9}, "Au2": {"Vzz_1e21_V_per_m2": -9.82, "asymmetry": 0.06, "Vzz_axis": "along c (towards a neighbouring Ge)", "isotope": "197Au", "quadrupole_coupling_size_MHz": 130, "highest_NQR_line_MHz": 65.0}, "Ga": {"Vzz_1e21_V_per_m2": -5.75, "asymmetry": 0.0, "isotope": "69Ga", "quadrupole_coupling_size_MHz": 23.8, "highest_NQR_line_MHz": 11.9}, "Ge1": {"Vzz_1e21_V_per_m2": -9.13, "asymmetry": 0.0, "isotope": "73Ge", "quadrupole_coupling_size_MHz": 43.3, "highest_NQR_line_MHz": 7.21}, "Ge2": {"Vzz_1e21_V_per_m2": -9.08, "asymmetry": 0.0, "isotope": "73Ge", "quadrupole_coupling_size_MHz": 43.0, "highest_NQR_line_MHz": 7.17}, "Ge3": {"Vzz_1e21_V_per_m2": 3.28, "asymmetry": 0.5, "isotope": "73Ge", "quadrupole_coupling_size_MHz": 15.6, "highest_NQR_line_MHz": 2.54}}}, "structure": {"cell": {"a": 4.433, "c": 10.899}, "sites": [["Sr", "2g", 0, 0.5, 0.251], ["Au", "1a", 0, 0, 0], ["Au", "2g", 0, 0.5, 0.6327], ["Ga", "1b", 0.5, 0.5, 0], ["Ge", "1c", 0.5, 0.5, 0.5], ["Ge", "1d", 0, 0, 0.5], ["Ge", "2g", 0, 0.5, 0.8653]], "relaxed_in": "r²SCAN", "starting_structure": "a calculated one from the Alexandria database"}, "ground_state": {"method": "r²SCAN", "program": "dft", "energy_above_hull_meV_per_atom": 27, "magnetic_order": "none"}, "notes_on_the_results": {"notes": ["By Löwdin's projections in the DFT code, Au1's d orbitals hold 9.60 electrons, and dxy + dx²−y² − (dxz + dyz)/2 − dz² is +0.01, with z along the axis of Vzz; Au2's d orbitals hold 9.54 electrons, and dxy + dx²−y² − (dxz + dyz)/2 − dz² is +0.01, with z along the axis of Vzz. These counts move charge from anions to cations, so they compare only between sites with like neighbours, and to about 0.03 electron. A positive imbalance makes Vzz more positive, but uneven p orbitals, which aren't counted, often outweigh it.", "The gradient at Au1 and Au2 is less sure than the known error says. Those of linear gold(I) were 11 to 38% too small, and those of square-planar gold(III) up to 1.9 mm/s off, most of all where the measured one is near zero.", "At Sr, Ga, Ge1, Ge2 and Ge3, a coarser mesh of k-points may change the gradient by up to a quarter, or by 0.04 × 10²¹ V/m² where it is small."]}, "run_times": {"this_property": ["r²SCAN single point with electric field gradients (10 atoms, 1,960 k-points): 2.3 min on 4 vCPUs (Intel Xeon).", "r²SCAN single point with electric field gradients on a coarser k-mesh as a check (10 atoms, 800 k-points): 46 s on 4 vCPUs (Intel Xeon).", "r²SCAN single point (10 atoms, 384 k-points): 40 s on 4 vCPUs (AMD EPYC).", "Together these used 15 vCPU-minutes."]}}